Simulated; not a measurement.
{"material": "amorphous Al₃₇Si₃₄La₂₉ oxide", "family": "silicate glasses and oxynitrides", "design": {"base": "Si", "second": "La", "second_percent": 29, "third": "Al", "third_percent": 37, "fourth": null, "fourth_percent": 0, "nitrogen": 0}, "nominal_atomic_percent": {"Al": 13.86, "La": 10.86, "O": 62.55, "Si": 12.73}, "method": "One cell of this glass, which learned potentials quenched from the melt and DFT then relaxed. One cell's values scatter about the glass's. Springs kept the hot anions from pairing. So fast a quench leaves more disorder than a real glass has, and the composition may really crystallise or unmix. VASP then calculated the cells in r²SCAN+rVV10 at one k-point, without spin. A learned potential proposes how the ions follow a strain or a field, and directions in which it slides are pinned. That can leave one cell's modulus a fifth too high. The moduli are Voigt's averages, an upper bound. Neighbours are counted within 1.32 times the cation's usual distance to its three nearest anions, and their means are over the cations. The mean bond length averages each kind of bond's median. The formation energy is from the elements' crystals and molecules, with no correction. The electrons' responses are plain r²SCAN's. The spectrum is of independent electrons on a finer mesh, with the empty bands raised by HSE06's shift. Tauc's line is fitted where α is 30,000 to 200,000 per cm, and no gap is given where it ends well below the cells' lowest transitions. The index is at 633 nm, from ε∞ in a finite field, with that spectrum's dispersion.", "check_against_measurements": {"summary": "Against measurements on dense films and bulk glasses of oxides and oxynitrides, this method's mean error, and its root-mean-square error in a change, were: density 1% low and 5% (45 cases); Young's modulus 18% low and 21% (29 cases); index 1% high and 3% (34 cases); dielectric constant κ 3% low and 37% (76 cases); Tauc gap 13% low and 23% (31 cases, and 1 with no value). Over amorphous materials of all sorts, they were 1% high and 2% for 50 bond lengths, and 1% high and 13% for 53 coordination numbers. No formation energy or thermal conductivity was compared.", "properties": {"density": {"bar": "met", "least_change_taken_as_resolved": "12%"}, "Young's modulus": {"bar": "missed, with an error in a change of 21% (23% among films), against a bar of 11% and 64% for predicting no change", "least_change_taken_as_resolved": "26%"}, "refractive index": {"bar": "missed, with an error in a change of 4.1% among films, against a bar of 3.5% and 19% for predicting no change", "least_change_taken_as_resolved": "7%"}, "dielectric constant κ": {"bar": "missed, with an error in a change of 37% (45% among films), against a bar of 15% and 90% for predicting no change", "least_change_taken_as_resolved": "57%"}, "Tauc gap": {"bar": "missed, with an error in a change of 23%, against a bar of 9% and 39% for predicting no change", "least_change_taken_as_resolved": "26%"}, "mean bond length": {"bar": "missed, with an error in a change of 2.7% among films, against a bar of 2% and 22% for predicting no change", "least_change_taken_as_resolved": "4%"}, "mean coordination number": {"bar": "missed, with an error in a change of 13% (15% among films), against a bar of 10% and 69% for predicting no change", "least_change_taken_as_resolved": "17%"}}}, "atoms_in_the_cell": {"Al": 15, "La": 11, "O": 65, "Si": 13}, "density_g_per_cm3": 4.198, "youngs_modulus_gpa": 99.539, "mean_coordination": 5.333, "mean_bond_length_angstrom": 2.065, "formation_energy_ev_per_atom": -3.327, "static_dielectric_constant": 12.567, "refractive_index": 1.77, "tauc_gap_ev": 6.271, "bulk_modulus_gpa": 99.803, "shear_modulus_gpa": 37.315, "electronic_dielectric_constant": 3.082, "hse06_gap_between_levels_at_gamma_ev": 5.647, "failures": [], "structure_from_the_learned_potential": {"cubic_cell_side_angstrom": 10.997, "positions_angstrom": {"Al": [[0.329, 8.555, 1.879], [10.669, 0.019, 3.245], [10.935, 2.424, 1.223], [1.37, 7.02, 6.773], [8.901, 10.018, 5.522], [1.694, 3.778, 3.286], [4.612, 1.962, 4.012], [10.148, 5.52, 1.845], [2.152, 4.404, 0.849], [4.258, 9.394, 10.285], [5.668, 4.463, 5.779], [1.042, 2.528, 9.429], [4.482, 7.311, 6.044], [10.742, 10.844, 10.437], [10.251, 1.233, 7.448]], "La": [[3.844, 4.817, 9.072], [8.643, 6.525, 7.02], [2.981, 6.689, 3.32], [7.15, 5.791, 3.286], [7.87, 2.173, 5.123], [8.09, 10.813, 1.82], [8.809, 7.648, 10.763], [2.147, 10.234, 5.653], [8.397, 3.915, 10.272], [2.477, 0.328, 1.356], [7.555, 10.584, 8.698]], "O": [[3.649, 3.419, 0.138], [1.415, 10.84, 3.392], [3.547, 10.989, 10.043], [2.67, 2.215, 8.852], [10.958, 10.736, 8.617], [3.225, 0.008, 7.401], [5.697, 8.976, 9.374], [0.601, 7.94, 3.669], [2.216, 4.921, 4.637], [7.642, 1.953, 8.89], [7.125, 6.621, 9.2], [7.358, 5.165, 5.685], [3.044, 2.565, 4.68], [7.825, 2.178, 0.778], [5.616, 3.334, 4.417], [5.909, 3.86, 9.286], [0.371, 2.932, 4.109], [1.047, 5.165, 2.171], [1.231, 8.524, 7.687], [5.041, 6.045, 4.975], [1.597, 2.767, 1.735], [4.218, 1.881, 2.253], [10.86, 6.704, 5.877], [3.989, 4.269, 6.659], [5.197, 7.225, 2.345], [8.954, 8.187, 4.914], [4.795, 8.901, 5.38], [9.324, 0.266, 4.331], [0.607, 1.097, 6.213], [3.155, 8.133, 9.982], [7.082, 8.362, 7.309], [4.642, 0.322, 4.622], [0.847, 6.899, 10.209], [10.177, 3.925, 0.861], [2.985, 5.881, 0.193], [8.103, 3.637, 3.123], [8.813, 0.295, 6.978], [4.56, 9.546, 1.027], [10.585, 9.643, 6.207], [6.083, 9.601, 3.162], [2.044, 7.961, 1.463], [10.489, 2.405, 8.728], [5.951, 3.789, 1.633], [7.073, 8.679, 1.035], [4.875, 6.92, 7.749], [9.98, 9.571, 2.461], [9.976, 5.507, 9.041], [1.26, 4.24, 10.065], [1.418, 3.482, 6.549], [10.416, 7.19, 1.249], [2.734, 7.419, 5.771], [6.325, 3.021, 6.837], [9.809, 2.773, 6.264], [9.587, 8.484, 8.447], [9.65, 6.066, 3.55], [7.075, 10.445, 5.399], [1.562, 5.765, 8.007], [0.709, 9.842, 0.499], [5.193, 1.316, 8.555], [3.419, 4.383, 2.411], [9.015, 10.459, 10.569], [6.744, 1.454, 3.006], [10.172, 1.131, 1.995], [0.63, 1.431, 10.803], [8.357, 5.681, 1.073]], "Si": [[2.763, 3.82, 5.706], [2.232, 7.314, 10.979], [10.815, 9.292, 7.779], [5.677, 8.672, 1.859], [5.684, 10.063, 4.698], [0.313, 2.626, 5.676], [10.291, 7.31, 4.423], [6.155, 7.687, 8.441], [0.563, 5.597, 9.285], [6.248, 2.57, 8.374], [7.185, 2.758, 2.134], [3.599, 0.886, 8.66], [4.382, 3.353, 1.575]]}}, "structure_relaxed_by_dft": {"cubic_cell_side_angstrom": 10.97, "positions_angstrom": {"Al": [[0.336, 8.541, 1.886], [10.653, 10.966, 3.264], [10.913, 2.411, 1.226], [1.368, 6.989, 6.748], [8.856, 9.977, 5.512], [1.723, 3.755, 3.283], [4.627, 1.957, 3.97], [10.133, 5.494, 1.855], [2.135, 4.405, 0.841], [4.243, 9.377, 10.244], [5.648, 4.461, 5.757], [1.036, 2.529, 9.406], [4.478, 7.296, 6.028], [10.706, 10.82, 10.407], [10.23, 1.218, 7.434]], "La": [[3.824, 4.847, 9.059], [8.63, 6.492, 7.008], [2.972, 6.675, 3.299], [7.142, 5.792, 3.279], [7.85, 2.178, 5.128], [8.079, 10.78, 1.845], [8.829, 7.657, 10.74], [2.183, 10.156, 5.65], [8.335, 3.938, 10.289], [2.466, 0.319, 1.347], [7.513, 10.588, 8.675]], "O": [[3.644, 3.444, 0.115], [1.428, 10.743, 3.379], [3.539, 0.007, 10.03], [2.661, 2.226, 8.823], [10.928, 10.704, 8.595], [3.241, 10.966, 7.393], [5.692, 8.959, 9.35], [0.61, 7.91, 3.668], [2.193, 4.925, 4.636], [7.631, 1.985, 8.865], [7.122, 6.61, 9.198], [7.342, 5.153, 5.685], [3.047, 2.595, 4.613], [7.818, 2.142, 0.8], [5.606, 3.345, 4.39], [5.883, 3.886, 9.256], [0.383, 2.909, 4.083], [1.051, 5.148, 2.174], [1.237, 8.499, 7.656], [5.04, 6.039, 4.955], [1.608, 2.758, 1.719], [4.213, 1.878, 2.215], [10.825, 6.682, 5.876], [3.984, 4.269, 6.645], [5.182, 7.206, 2.33], [8.912, 8.155, 4.886], [4.759, 8.887, 5.358], [9.285, 0.259, 4.319], [0.611, 1.061, 6.184], [3.137, 8.124, 9.93], [7.068, 8.332, 7.269], [4.601, 0.325, 4.607], [0.821, 6.901, 10.176], [10.151, 3.911, 0.874], [2.956, 5.887, 0.197], [8.103, 3.62, 3.122], [8.788, 0.282, 6.963], [4.544, 9.524, 1.013], [10.536, 9.596, 6.187], [6.056, 9.589, 3.153], [2.047, 7.972, 1.459], [10.459, 2.397, 8.708], [5.954, 3.782, 1.612], [7.067, 8.667, 1.033], [4.863, 6.904, 7.737], [9.947, 9.53, 2.472], [9.926, 5.484, 9.031], [1.244, 4.24, 10.052], [1.429, 3.441, 6.534], [10.408, 7.16, 1.262], [2.73, 7.398, 5.748], [6.296, 3.021, 6.809], [9.797, 2.752, 6.251], [9.569, 8.445, 8.446], [9.63, 6.031, 3.555], [7.042, 10.426, 5.401], [1.544, 5.739, 7.984], [0.685, 9.8, 0.485], [5.188, 1.326, 8.551], [3.421, 4.379, 2.404], [8.977, 10.434, 10.544], [6.694, 1.448, 3.026], [10.19, 1.097, 1.995], [0.628, 1.421, 10.773], [8.339, 5.674, 1.088]], "Si": [[2.761, 3.815, 5.687], [2.211, 7.322, 10.944], [10.786, 9.258, 7.759], [5.663, 8.656, 1.847], [5.656, 10.052, 4.687], [0.323, 2.593, 5.649], [10.265, 7.284, 4.416], [6.153, 7.666, 8.422], [0.546, 5.582, 9.268], [6.228, 2.588, 8.352], [7.167, 2.742, 2.146], [3.592, 0.9, 8.645], [4.379, 3.357, 1.549]]}}, "run_times": ["melt and quench on the learned potential PET-MAD-S 1.6, 6 runs (99 to 104 atoms): 3,719 to 8,610 s each on 4 vCPUs (AMD EPYC, Intel Xeon).", "r²SCAN+rVV10 relaxation in VASP, 6 runs (99 to 104 atoms): 288 to 589 s each on 16 vCPUs (AMD EPYC, Intel Xeon).", "r²SCAN response to a field in VASP, 4 runs (99 to 104 atoms): 945 to 2,711 s each on 16 vCPUs (AMD EPYC, Intel Xeon).", "r²SCAN+rVV10 force constants in VASP, 4 runs (99 to 104 atoms): 636 to 949 s each on 16 vCPUs (AMD EPYC).", "r²SCAN+rVV10 elastic constants in VASP, 6 runs (99 to 104 atoms): 687 to 1,370 s each on 16 vCPUs (AMD EPYC, Intel Xeon).", "HSE06 levels in VASP, 4 runs (99 to 104 atoms): 155 to 326 s each on 16 vCPUs (AMD EPYC, Intel Xeon).", "r²SCAN optical spectrum in VASP, 4 runs (99 to 104 atoms): 563 to 1,010 s each on 16 vCPUs (AMD EPYC, Intel Xeon)."]}